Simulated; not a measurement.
{"material": "amorphous Si₇₀P₃₀ oxide", "family": "silicate glasses and oxynitrides", "design": {"base": "Si", "second": "P", "second_percent": 30, "third": null, "third_percent": 0, "fourth": null, "fourth_percent": 0, "nitrogen": 0}, "nominal_atomic_percent": {"O": 68.25, "P": 9.52, "Si": 22.22}, "method": "One cell of this glass, which learned potentials quenched from the melt and DFT then relaxed. One cell's values scatter about the glass's. Springs kept the hot anions from pairing. So fast a quench leaves more disorder than a real glass has, and the composition may really crystallise or unmix. VASP then calculated the cells in r²SCAN+rVV10 at one k-point, without spin. A cell counts as relaxed if no force is over 0.15 eV/Å. A learned potential proposes how the ions follow a strain or a field, and directions in which it slides are pinned. That can leave one cell's modulus a fifth too high. The moduli are Voigt's averages, an upper bound. Neighbours are counted within 1.32 times the cation's usual distance to its three nearest anions, and their means are over the cations. The mean bond length averages each kind of bond's median. The formation energy is from the elements' crystals and molecules, whose runs had their own cutoff and k-meshes, with no correction. The electrons' responses are plain r²SCAN's. The spectrum is of independent electrons on a finer mesh, with the empty bands raised by HSE06's shift. Tauc's line is fitted where α is 30,000 to 200,000 per cm, and no gap is given where it ends well below the cells' lowest transitions. The index is at 633 nm, from ε∞ in a finite field, with that spectrum's dispersion.", "check_against_measurements": {"summary": "Against measurements on dense films and bulk glasses of oxides and oxynitrides, this method's mean error, and its root-mean-square error in a change, were: density 1% low and 5% (45 cases); Young's modulus 18% low and 21% (29 cases); index 1% high and 3% (34 cases); dielectric constant κ 3% low and 37% (76 cases); Tauc gap 13% low and 23% (31 cases, and 1 with no value). Over amorphous materials of all sorts, they were 1% high and 2% for 50 bond lengths, and 1% high and 13% for 53 coordination numbers. No formation energy or thermal conductivity was compared.", "properties": {"density": {"bar": "met", "least_change_taken_as_resolved": "12%"}, "Young's modulus": {"bar": "missed, with an error in a change of 21% (23% among films), against a bar of 11% and 64% for predicting no change", "least_change_taken_as_resolved": "26%"}, "refractive index": {"bar": "missed, with an error in a change of 4.1% among films, against a bar of 3.5% and 19% for predicting no change", "least_change_taken_as_resolved": "7%"}, "dielectric constant κ": {"bar": "missed, with an error in a change of 37% (45% among films), against a bar of 15% and 90% for predicting no change", "least_change_taken_as_resolved": "57%"}, "Tauc gap": {"bar": "missed, with an error in a change of 23%, against a bar of 9% and 39% for predicting no change", "least_change_taken_as_resolved": "26%"}, "mean bond length": {"bar": "missed, with an error in a change of 2.7% among films, against a bar of 2% and 22% for predicting no change", "least_change_taken_as_resolved": "4%"}, "mean coordination number": {"bar": "missed, with an error in a change of 13% (15% among films), against a bar of 10% and 69% for predicting no change", "least_change_taken_as_resolved": "17%"}}}, "atoms_in_the_cell": {"O": 71, "P": 10, "Si": 23}, "density_g_per_cm3": 2.491, "youngs_modulus_gpa": 74.241, "mean_coordination": 4.061, "mean_bond_length_angstrom": 1.598, "formation_energy_ev_per_atom": -2.742, "static_dielectric_constant": 4.572, "refractive_index": 1.517, "tauc_gap_ev": 7.931, "bulk_modulus_gpa": 44.683, "shear_modulus_gpa": 30.35, "electronic_dielectric_constant": 2.277, "hse06_gap_between_levels_at_gamma_ev": 6.268, "failures": [], "structure_from_the_learned_potential": {"cubic_cell_side_angstrom": 11.146, "positions_angstrom": {"O": [[0.031, 9.652, 9.056], [4.352, 2.304, 2.315], [1.91, 9.034, 2.959], [6.806, 1.112, 9.625], [7.237, 10.547, 0.556], [4.317, 5.196, 9.073], [3.385, 3.781, 7.019], [2.127, 9.778, 0.503], [6.794, 9.918, 3.195], [4.084, 6.516, 4.255], [2.865, 5.764, 2.319], [10.765, 11.138, 4.128], [3.429, 7.637, 8.751], [4.276, 10.108, 10.081], [1.836, 1.901, 6.059], [9.109, 4.073, 7.289], [1.523, 8.462, 7.305], [5.972, 1.091, 3.592], [1.441, 6.689, 4.55], [11.03, 2.043, 10.757], [2.393, 10.636, 8.411], [8.883, 10.966, 2.339], [2.519, 1.734, 0.765], [4.63, 0.822, 8.202], [4.67, 9.531, 7.461], [9.82, 6.402, 1.195], [7.563, 6.688, 7.349], [10.372, 2.153, 5.912], [7.755, 4.811, 2.61], [5.722, 3.175, 8.171], [8.922, 10.744, 9.762], [5.858, 7.873, 5.811], [0.398, 8.128, 1.168], [0.889, 5.159, 0.699], [5.303, 10.398, 5.049], [9.555, 6.132, 8.656], [9.215, 8.665, 2.045], [0.277, 1.697, 8.196], [11.131, 4.705, 5.751], [9.616, 8.335, 10.753], [6.612, 3.315, 4.371], [10.494, 1.621, 2.169], [3.384, 8.701, 5.304], [8.376, 4.124, 9.711], [8.9, 3.942, 4.682], [9.849, 3.84, 1.128], [1.281, 6.278, 8.622], [2.871, 6.541, 6.629], [4.195, 2.438, 4.967], [2.063, 2.95, 9.637], [9.848, 7.235, 6.332], [3.36, 4.162, 0.416], [7.017, 8.242, 1.323], [5.264, 6.411, 2.019], [4.408, 8.676, 1.164], [7.198, 5.762, 4.857], [8.882, 8.495, 8.333], [5.45, 5.372, 6.718], [10.856, 4.091, 9.081], [4.791, 4.365, 3.289], [4.202, 0.062, 1.362], [0.113, 10.507, 1.677], [2.952, 6.605, 10.984], [0.03, 5.031, 3.15], [7.7, 0.093, 5.228], [5.464, 7.071, 10.568], [4.578, 2.263, 10.351], [2.189, 4.135, 4.623], [2.429, 0.768, 3.097], [8.561, 1.664, 0.298], [0.428, 10.851, 6.68]], "P": [[9.04, 7.151, 7.536], [9.393, 4.54, 8.761], [1.232, 9.42, 1.741], [2.173, 7.163, 7.89], [6.576, 11.015, 4.329], [7.59, 4.469, 4.015], [4.281, 5.708, 2.961], [10.312, 0.181, 2.769], [10.006, 7.902, 1.024], [3.318, 1.191, 2.025]], "Si": [[4.097, 6.59, 9.837], [5.613, 7.636, 0.957], [4.836, 9.131, 5.909], [9.945, 2.286, 0.779], [4.71, 4.364, 7.728], [3.775, 9.948, 0.454], [2.854, 7.203, 5.115], [0.915, 5.144, 4.509], [7.851, 0.458, 10.656], [1.063, 9.942, 7.842], [0.437, 1.333, 6.612], [10.705, 5.07, 1.62], [2.453, 5.417, 0.77], [2.884, 3.052, 5.651], [6.489, 6.435, 6.146], [9.659, 9.37, 9.458], [5.223, 2.613, 3.734], [5.494, 1.861, 9.082], [9.898, 3.683, 5.908], [3.999, 10.531, 8.528], [3.144, 2.765, 10.815], [7.757, 9.691, 1.882], [0.487, 2.686, 9.42]]}}, "structure_relaxed_by_dft": {"cubic_cell_side_angstrom": 11.172, "positions_angstrom": {"O": [[0.02, 9.676, 9.063], [4.387, 2.302, 2.292], [1.908, 9.045, 2.971], [6.812, 1.112, 9.662], [7.255, 10.574, 0.568], [4.307, 5.2, 9.1], [3.386, 3.794, 7.032], [2.125, 9.792, 0.523], [6.816, 9.946, 3.213], [4.087, 6.524, 4.267], [2.868, 5.794, 2.327], [10.797, 0.013, 4.132], [3.433, 7.646, 8.77], [4.272, 10.106, 10.11], [1.846, 1.904, 6.053], [9.141, 4.073, 7.32], [1.535, 8.483, 7.331], [5.953, 1.074, 3.616], [1.442, 6.706, 4.564], [11.066, 2.049, 10.774], [2.393, 10.655, 8.441], [8.915, 10.982, 2.357], [2.537, 1.742, 0.764], [4.634, 0.812, 8.249], [4.665, 9.547, 7.484], [9.852, 6.42, 1.186], [7.601, 6.693, 7.342], [10.4, 2.158, 5.929], [7.849, 4.885, 2.63], [5.722, 3.174, 8.189], [8.924, 10.743, 9.786], [5.862, 7.88, 5.841], [0.393, 8.151, 1.177], [0.886, 5.168, 0.713], [5.352, 10.407, 5.087], [9.587, 6.141, 8.655], [9.237, 8.69, 2.018], [0.309, 1.718, 8.205], [11.145, 4.72, 5.762], [9.659, 8.347, 10.766], [6.648, 3.318, 4.27], [10.522, 1.61, 2.158], [3.397, 8.726, 5.306], [8.404, 4.154, 9.734], [8.893, 3.955, 4.728], [9.875, 3.839, 1.134], [1.288, 6.285, 8.622], [2.882, 6.573, 6.641], [4.209, 2.472, 4.968], [2.07, 2.982, 9.672], [9.886, 7.259, 6.347], [3.362, 4.177, 0.442], [7.023, 8.266, 1.338], [5.267, 6.429, 2.036], [4.411, 8.689, 1.182], [7.166, 5.744, 4.871], [8.901, 8.494, 8.349], [5.459, 5.384, 6.759], [10.881, 4.105, 9.109], [4.772, 4.377, 3.286], [4.205, 0.06, 1.35], [0.112, 10.518, 1.695], [2.943, 6.618, 11.006], [0.021, 5.048, 3.16], [7.727, 0.126, 5.215], [5.46, 7.086, 10.604], [4.586, 2.283, 10.375], [2.184, 4.153, 4.636], [2.462, 0.789, 3.095], [8.598, 1.652, 0.287], [0.44, 10.882, 6.696]], "P": [[9.071, 7.162, 7.543], [9.423, 4.555, 8.784], [1.228, 9.431, 1.757], [2.18, 7.179, 7.905], [6.593, 11.041, 4.341], [7.622, 4.494, 4.011], [4.281, 5.725, 2.969], [10.34, 0.182, 2.773], [10.031, 7.916, 1.012], [3.342, 1.198, 2.014]], "Si": [[4.096, 6.6, 9.863], [5.621, 7.649, 0.97], [4.846, 9.146, 5.932], [9.978, 2.287, 0.769], [4.71, 4.369, 7.756], [3.774, 9.955, 0.461], [2.857, 7.227, 5.123], [0.906, 5.162, 4.52], [7.867, 0.451, 10.68], [1.065, 9.964, 7.858], [0.449, 1.338, 6.62], [10.72, 5.079, 1.627], [2.45, 5.436, 0.78], [2.888, 3.067, 5.658], [6.495, 6.439, 6.168], [9.676, 9.379, 9.469], [5.23, 2.616, 3.722], [5.504, 1.863, 9.111], [9.918, 3.689, 5.931], [3.998, 10.543, 8.56], [3.154, 2.79, 10.846], [7.777, 9.714, 1.893], [0.498, 2.702, 9.438]]}}, "run_times": ["melt and quench on the learned potential PET-MAD-S 1.6 (with VASP's single points, to correct its pressure), 6 runs (101 to 104 atoms): 3,618 to 8,738 s each on 4 vCPUs (AMD EPYC, Intel Xeon).", "r²SCAN+rVV10 relaxation in VASP, 6 runs (101 to 104 atoms): 290 to 965 s each on 16 vCPUs (AMD EPYC, Intel Xeon).", "r²SCAN response to a field in VASP, 4 runs (101 to 104 atoms): 1,064 to 1,726 s each on 16 vCPUs (AMD EPYC, Intel Xeon).", "r²SCAN response to a field in VASP (again, by damped steps, as the Born charges had missed their sum rule), 2 runs (101 to 104 atoms): 2,290 to 2,429 s each on 16 vCPUs (AMD EPYC).", "r²SCAN+rVV10 force constants in VASP, 4 runs (101 to 104 atoms): 451 to 688 s each on 16 vCPUs (AMD EPYC).", "r²SCAN+rVV10 elastic constants in VASP, 5 runs (101 to 104 atoms): 725 to 1,408 s each on 16 vCPUs (AMD EPYC, Intel Xeon).", "HSE06 levels in VASP, 4 runs (101 to 104 atoms): 146 to 244 s each on 16 vCPUs (AMD EPYC, Intel Xeon).", "r²SCAN optical spectrum in VASP, 4 runs (101 to 104 atoms): 413 to 1,390 s each on 16 vCPUs (AMD EPYC).", "r²SCAN+rVV10 elastic constants in VASP, with no result: 1,233 s on 16 vCPUs (AMD EPYC)."]}